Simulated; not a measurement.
{"formula": "AgCuCdSnSe4", "space_group": "I-4", "property": "band gap", "method": {"name": "HSE06, without phonons or spin–orbit coupling, but for the values that name the coupling", "program": "dft", "known_error": "In our tests on 80 compounds of Cu or Ag, HSE06 missed the measured gap by 0.35 eV on average, and was usually too narrow."}, "notes": ["The change that spin–orbit coupling makes to the gap is from HSE06 made self-consistent with it.", "The remaining notes are on the crystal's structure and ground state.", "r²SCAN+rVV10 puts Cu's and Ag's filled d levels too high, so such a compound's gap is typically 0.6 to 1.1 eV too narrow, and can close."], "structure": {"cell": {"a": 5.824, "c": 12.162}, "sites": [["Ag", "2a", 0, 0, 0], ["Cu", "2c", 0, 0.5, 0.25], ["Cd", "2b", 0, 0, 0.5], ["Sn", "2d", 0, 0.5, 0.75], ["Se", "8g", 0.2362, 0.2599, 0.1341]], "relaxed_in": "r²SCAN+rVV10", "starting_structure": "a calculated one from the Open Quantum Materials Database"}, "values": {"band_gap_eV": 0.61, "gap_type": "direct", "valence_top_at": "Γ", "conduction_bottom_at": "Γ", "least_direct_gap_eV": 0.61, "band_gap_with_spin_orbit_eV": 0.52, "least_direct_gap_with_spin_orbit_eV": 0.52}, "ground_state": {"method": "r²SCAN+rVV10", "program": "dft", "energy_above_hull_meV_per_atom": 24, "band_gap_eV": 0.0, "band_gap_with_spin_orbit_eV": 0.0, "magnetic_order": "none"}, "notes_on_the_results": {"notes": ["The structure was relaxed as a metal's, since r²SCAN+rVV10 leaves it no gap."]}, "run_times": {"this_property": ["HSE06 single point (8 atoms, 75 k-points): 14 s on 16 vCPUs (AMD EPYC).", "HSE06 single point (8 atoms, 75 k-points): 45 s on 16 vCPUs (AMD EPYC).", "HSE06 single point with band energies (8 atoms, 75 k-points, bands at 3 k-points): 35 s on 16 vCPUs (AMD EPYC).", "HSE06+SOC single point (8 atoms, 75 k-points): 3.2 min on 16 vCPUs (Intel Xeon).", "HSE06+SOC single point with band energies (8 atoms, 75 k-points, bands at 3 k-points): 3.6 min on 32 vCPUs (AMD EPYC).", "Together these used 3.2 vCPU-hours."]}}